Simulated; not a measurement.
{"formula": "Cu2AlBS4", "space_group": "I-4", "property": "band gap", "method": {"name": "HSE06, without phonons or spin–orbit coupling, but for the values that name the coupling", "program": "dft", "known_error": "In our tests on 80 compounds of Cu or Ag, HSE06 missed the measured gap by 0.35 eV on average, and was usually too narrow."}, "structure": {"cell": {"a": 5.122, "c": 9.849}, "sites": [["Cu", "2a", 0, 0, 0], ["Cu", "2c", 0, 0.5, 0.25], ["Al", "2b", 0, 0, 0.5], ["B", "2d", 0, 0.5, 0.75], ["S", "8g", 0.2191, 0.2794, 0.6362]], "relaxed_in": "r²SCAN", "starting_structure": "a calculated one, made by putting other elements into a structure from the Materials Project or the Crystallography Open Database and relaxing it with the learned potential PET-OMat"}, "values": {"band_gap_eV": 3.0, "gap_type": "direct", "valence_top_at": "Γ", "conduction_bottom_at": "Γ", "least_direct_gap_eV": 3.0, "band_gap_with_spin_orbit_eV": 2.99}, "ground_state": {"method": "r²SCAN", "program": "dft", "energy_above_hull_meV_per_atom": 12, "band_gap_eV": 2.15, "magnetic_order": "none"}, "notes_on_the_results": {"notes": ["The gap with spin–orbit coupling is HSE06's, less the 0.01 eV that the coupling takes from the gap in r²SCAN on this structure."]}, "run_times": {"this_property": ["HSE06 single point with band energies (8 atoms, 75 k-points, bands at 4 k-points): 49 s on 16 vCPUs (AMD EPYC).", "r²SCAN+SOC single point with band energies (8 atoms, 75 k-points, with a search for the band edges): 49 s on 16 vCPUs (AMD EPYC).", "Together these used 26 vCPU-minutes.", "Of these, the runs added for a study of the band edges with spin–orbit coupling used 13 vCPU-minutes."]}}